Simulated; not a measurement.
{"formula": "MgMn(SeO4)2", "space_group": "I-4m2", "property": "band gap", "method": {"name": "HSE06, without phonons or spin–orbit coupling", "program": "dft", "known_error": "We have no test on such salts of divalent manganese, and in our tests on ten ionic halides without moments, to which it gave 4 to 6 eV, HSE06 was 1.1 to 2.6 eV narrower than the measured band gap."}, "notes": ["Whether the gap is direct is judged in the zone of the magnetic cell, which is twice as large as the crystal's primitive cell and folds its bands.", "Excitations within a partly filled d shell can absorb light far below this gap.", "The remaining notes are on the crystal's structure and ground state.", "r²SCAN+U can choose the wrong magnetic order, or give one to a crystal that really has none."], "values": {"band_gap_eV": 4.15, "gap_type": "indirect, but nearly direct", "least_direct_gap_eV": 4.17, "sizes_of_the_largest_moments_within_atomic_spheres_μB": {"Mn": 4.34}}, "structure": {"cell": {"a": 6.832, "c": 6.079}, "sites": [["Mg", "2a", 0, 0, 0], ["Mn", "2c", 0, 0.5, 0.25], ["Se", "2b", 0, 0, 0.5], ["Se", "2d", 0, 0.5, 0.75], ["O", "8i", 0.1836, 0, 0.6754], ["O", "8i", 0.3134, 0, 0.079]], "relaxed_in": "r²SCAN+U (U = 1.7 eV on Mn)", "starting_structure": "a calculated one from the Alexandria database"}, "ground_state": {"method": "r²SCAN+U", "program": "dft", "energy_above_hull_meV_per_atom": 98, "band_gap_eV": 3.07, "magnetic_order": "antiferromagnetic"}, "run_times": {"this_property": ["HSE06 single point with band energies (24 atoms, 18 k-points, bands at 4 k-points, spin-polarised): 55 s on 16 vCPUs (AMD EPYC)."]}}